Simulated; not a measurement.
{"formula": "Sc6CrBi2", "space_group": "P-62m", "property": "magnetic moments under pressure", "method": {"name": "r²SCAN, from cells of slightly less and more volume with the shape and atoms relaxed, at 0 K", "program": "dft", "known_error": "In our tests of r²SCAN on three strongly magnetic metals, the net moment's fall with pressure was within 12% of the measured one in two of them, but three times too small in YFe₂, and in 29 crystals whose d ln m/d ln V was 1 or more, another meta-GGA found no magnetic order in half, and typically differed by a factor of two in the rest."}, "notes": ["The values leave out spin–orbit coupling.", "The remaining notes are on the crystal's structure and ground state.", "r²SCAN can give a metal moments that are too large, or that the real one lacks, and can choose the wrong order."], "structure": {"cell": {"a": 7.724, "c": 4.158}, "sites": [["Sc", "3f", 0.3955, 0, 0], ["Sc", "3g", 0.7656, 0, 0.5], ["Cr", "1a", 0, 0, 0], ["Bi", "2d", "1/3", "2/3", 0.5]], "relaxed_in": "r²SCAN", "starting_structure": "a calculated one from the Alexandria database"}, "values": {"log_moment_slope_with_log_volume": 0.78, "hydrostatic_bulk_modulus_GPa": 63.8}, "ground_state": {"method": "r²SCAN", "program": "dft", "energy_above_hull_meV_per_atom": 0, "magnetic_order": "ferrimagnetic"}, "notes_on_the_results": {"notes": ["With 2% less and more volume (steps of 0.02 in ln V), and the shape and atoms relaxed, in the same magnetic order, the pressure changes by +1.33 and −1.22 GPa, which is a bulk modulus of 63.8 GPa. Each 1% of volume changes a by 0.30% and c by 0.41%.", "The integral of the spin density's size, which is 0.91 μB per atom, changes by −1.61% when squeezed and by +1.51% when stretched, so d ln m/d ln V is 0.78. The net moment changes by +0.022 and −0.023 μB per formula unit."]}, "run_times": {"this_property": ["r²SCAN relaxation in a fixed cell, 5 runs (9 atoms, 588 k-points, spin-polarised): from 35 s (2 steps) to 49 s (4 steps) on 16 vCPUs (AMD EPYC), summing to 3.3 min."]}}